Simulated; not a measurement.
{"formula": "Rb4AtBr3", "space_group": "Cmmm", "property": "refractive index and optical absorption", "method": {"name": "r²SCAN with spin–orbit coupling, by independent particles, with the shift that would give HSE06's gap without the coupling, and without excitons, local fields or phonons", "program": "dft", "known_error": "In our tests it missed 15 measured gaps of compounds of Tl, Pb or Bi by 0.4 eV on average, mostly too low, and eight refractive indices were 4% too high."}, "notes": ["Each transition is smeared by 0.1 eV, which limits how well an onset is placed.", "The onsets rest on HSE06's gap, which is too narrow in such halides, and leave out excitons, which lower a real edge and so take back part of that error. In our tests on five, that gap lay from 1.5 eV under the measured edge of absorption to 0.3 above it.", "The remaining notes are on the crystal's structure and ground state.", "Nearly all the compounds of At from which the hull is built are copies of like elements' compounds, so a missing competing phase is likelier than usual.", "Spin–orbit coupling, left out unless a result names it, is strong in At. In our r²SCAN tests it raised four astatides' formation energies by 0.2 eV per At atom, lowered KAtF₄'s by as much, and narrowed the astatides' gaps by up to 0.9 eV.", "The gap in r²SCAN+rVV10 is typically 20 to 30% too narrow, by our tests.", "With spin–orbit coupling a gap in r²SCAN+rVV10 is usually too narrow, so it needn't be nearer the real one than the gap without."], "structure": {"cell": {"a": 9.919, "b": 14.025, "c": 4.956}, "sites": [["Rb", "4g", 0.2336, 0, 0], ["Rb", "4j", 0, 0.2422, 0.5], ["At", "2c", 0.5, 0, 0.5], ["Br", "2d", 0, 0, 0.5], ["Br", "4e", 0.25, 0.25, 0]], "relaxed_in": "r²SCAN+rVV10", "starting_structure": "a guess, made by putting other elements into another crystal's structure, with its cell estimated from like compounds, by learned potentials and a fit to DFT's volumes"}, "values": {"refractive_index_at_long_wavelengths": 1.66, "electronic_permittivity": 2.76, "refractive_index_at_589_nm": 1.7, "birefringence_at_long_wavelengths": 0.002, "birefringence_at_589_nm": 0.003, "abbe_number": 26, "onset_of_direct_absorption_at_1_per_μm_eV": 3.96, "onset_above_band_gap_eV": 0.19, "onset_of_direct_absorption_at_10_per_μm_eV": 5.32, "direct_absorption_at_589_nm_per_μm": 0, "efficiency_of_an_ideal_solar_cell_0.5_μm_thick_by_direct_absorption_percent": 0.1}, "ground_state": {"method": "r²SCAN+rVV10", "program": "dft", "energy_above_hull_meV_per_atom": 17, "magnetic_order": "none"}, "notes_on_the_results": {"notes": ["Every transition is moved up by 0.40 eV, which without the coupling would make the least direct gap 4.43 eV, as in HSE06. The coupling narrows r²SCAN's least direct gap by 0.65 eV, to 3.37 eV, which the shift makes 3.77 eV. It narrows r²SCAN's band gap by 0.65 eV, and the same change turns the 4.43 eV in HSE06 into 3.77 eV.", "Some polarisation reaches 1 per μm at 3.83 eV, and at 4.04 eV all of them do, a spread of 0.21 eV. By axis, it is first reached at 4.04 eV along a, 4.04 eV along b and 3.83 eV along c.", "Up to 11 eV, the mean ε₂, smoothed by 0.1 eV, has peaks of 2.3 at 6.4 eV, 3.4 at 8.2 eV and 3.0 at 10.0 eV.", "Without the coupling, by the same functional and shift, absorption would reach 1 per μm at 4.63 eV, which is 0.20 eV above its band gap of 4.43 eV; the spread between polarisations would be 0.26 eV; the index at 589 nm would be 1.69; the Abbe number would be 29.9; a film's efficiency would be 0.0%."]}, "run_times": {"this_property": ["r²SCAN single point, 2 runs (8 atoms): 11 s (32 k-points) and 22 s (120 k-points) on 4 vCPUs (Intel Xeon).", "r²SCAN single point with band energies, 2 runs (8 atoms, 32 k-points): 11 s (bands at 4 k-points) and 29 s (bands at 45 k-points) on 4 vCPUs (Intel Xeon).", "HSE06 single point (8 atoms, 16 k-points): 13 s on 16 vCPUs (Intel Xeon).", "r²SCAN+SOC single point with band energies (8 atoms, 32 k-points, with a search for the band edges over many further k-points): 2.4 min on 16 vCPUs (Intel Xeon).", "r²SCAN+SOC single point with independent-particle optics (8 atoms, 105 k-points, 2,835-point k-mesh for the optics, 116 empty bands): 25 min on 32 vCPUs (Intel Xeon).", "r²SCAN single point with independent-particle optics (8 atoms, 105 k-points, 2,835-point k-mesh for the optics, 58 empty bands): 3.4 min on 16 vCPUs (Intel Xeon).", "r²SCAN single point with independent-particle optics (8 atoms, 54 k-points, 58 empty bands, k·p interpolation between the k-points): 3.4 min on 4 vCPUs (Intel Xeon).", "Together these used 15 vCPU-hours."]}}